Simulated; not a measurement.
{"formula": "ZnTaO3F", "space_group": "P-1", "property": "point defect", "of": {"defect": "Co on Zn's site"}, "method": {"name": "DD-RSH-CAM supercell at one k-point, with the atoms held where r²SCAN left them after a search in PBEsol, and corrected for its size", "program": "VASP 6.6.1, with our DFT code for the band gap and the permittivities, and pydefect 0.10.1 for the correction", "known_error": "Only four levels of V to Ni in semiconductors were checked, which were 0.5 eV from measured ones on average and up to 1.2."}, "notes": ["Charges from +3 to −3 were calculated, in a supercell of 72 atoms whose images lie 9.9 Å apart. There, at one mean-value k-point, away from Γ, VASP relaxed 42 defect structures with PBEsol, and then, with r²SCAN, the best at each charge that the defect held. A relaxation stops, often at its first step in the second functional, once it is predicted to gain under 4 meV more in the first or 8 meV in the second, and that gain is counted. One that runs out of steps may have up to 50 meV left. The size correction (after Kumagai and Oba) uses a static permittivity of 8.0 to 17.6 by axis.", "Where Co has a partly filled d or f shell, its levels are less sure, since its structures and spins come from semilocal functionals, and a hybrid too can misplace such a shell.", "The remaining notes are on the crystal's structure and ground state.", "In a wide-gap oxide of Ti, V, Nb, Ta, Mo or W, the gap in r²SCAN is typically 0 to 15% below the measured edge of absorption, by our tests."], "caution": "Some of these results are doubtful; see the notes after them.", "structure": {"cell": {"a": 3.788, "b": 6.655, "c": 6.503, "alpha": 69.05, "beta": 88.51, "gamma": 87.3}, "sites": [["Zn", "2i", 0.1253, 0.3488, 0.2076], ["Ta", "2i", 0.2494, 0.1603, 0.7856], ["O", "2i", 0.212, 0.384, 0.9021], ["O", "2i", 0.2431, 0.3097, 0.4955], ["O", "2i", 0.2504, 0.9191, 0.1417], ["F", "2i", 0.2679, 0.8665, 0.739]], "relaxed_in": "r²SCAN", "starting_structure": "a calculated one from the Open Quantum Materials Database"}, "values": {"host_band_gap_eV": 7.91, "stable_charges": [3, 1, 0, -1], "further_charges_may_be_stable": true, "transition_levels": [{"charges": "+3/+1", "above_valence_band_eV": 0.61, "below_conduction_band_eV": 7.31}, {"charges": "+1/0", "above_valence_band_eV": 2.88, "below_conduction_band_eV": 5.03}, {"charges": "0/-1", "above_valence_band_eV": 7.38, "below_conduction_band_eV": 0.53}]}, "ground_state": {"method": "r²SCAN", "program": "our DFT code", "energy_above_hull_meV_per_atom": 33, "magnetic_order": "none"}, "notes_on_the_results": {"notes": ["VASP then ran DD-RSH-CAM on seven of the defect's structures and on the perfect cell, with the atoms held. Those are the states that were stable in r²SCAN or might become so, with any other spin that lay lowest in PBEsol but that neither of the two could hold, and the hybrid hasn't tested any other charge. The valence-band top is the perfect cell's highest level, moved by r²SCAN's step from its k-point to the true top, and the gap of 7.9 eV is DD-RSH-CAM's by our DFT code. These values leave out spin–orbit coupling, which narrows the ground state's gap by 0.02 eV. DD-RSH-CAM's share of exact exchange falls from 100% at short range to 28% at long range, which is the inverse of the crystal's electronic permittivity, and is half way between at 0.3 Å. Where a band edge is made of d levels whose shell isn't full, DD-RSH-CAM's gap can be far too wide: by 1 to 3 eV in the monoxides from MnO to NiO (Liu et al., 2020, J. Phys.: Condens. Matter 32, 015502). In our tests it is 0.7 eV too wide in TiO₂, whose shell is empty, and in LiCoO₂, whose cobalt has no moment, it is 6.5 eV where HSE06 gives 4.2.", "As the Fermi level rises through the gap, the defect's charge goes from +3 to +1, then 0, then −1. (+3/+1) lies 0.61 eV above the valence-band top and 7.31 eV below the conduction-band bottom. It takes more than one electron at once, but there the charge +2 lies 0.08 eV higher, so near that a negative U isn't shown. (+1/0) lies 2.88 eV above the valence-band top and 5.03 eV below the conduction-band bottom. (0/−1) lies 7.38 eV above the valence-band top and 0.53 eV below the conduction-band bottom.", "Counting from the valence-band top, the study from r²SCAN's energies, in HSE06's gap of 6.0 eV, has (+3/+2) at 0.50 eV; (+2/+1) at 0.85 eV; (+1/0) at 2.24 eV; (0/−1) at 4.81 eV; (−1/−2) at 5.60 eV. That puts (+3/+2) 5.48 eV, (+2/+1) 5.13 eV, (+1/0) 3.74 eV, (0/−1) 1.17 eV and (−1/−2) 0.37 eV below HSE06's conduction-band bottom.", "At a charge of +1, with four unpaired electrons and 87% of the atoms' spin on one Co, it has 3 O at 1.78 to 2.01 Å and 1 F at 1.96 Å, where Zn had 3 O at 1.86 to 2.06 Å and 1 F at 2.05 Å. At a charge of 0, with three unpaired electrons and 96% of the atoms' spin on one Co, it has 3 O at 1.87 to 2.12 Å and 2 F at 2.23 Å, where Zn had 3 O at 1.86 to 2.06 Å and 1 F at 2.05 Å, and lies 0.3 Å off the site. At a charge of −1, with two unpaired electrons and 75% of the atoms' spin on one Co, it has 4 O at 1.88 to 2.18 Å, where Zn had 3 O at 1.86 to 2.06 Å and 1 F at 2.05 Å (of which 1 F is now 2.98 Å away), and lies 0.7 Å off the site. At a charge of +3, with four unpaired electrons and 59% of the atoms' spin on one Co, it has 4 O at 1.73 to 1.93 Å and 1 F at 1.95 Å, where Zn had 3 O at 1.86 to 2.06 Å and 1 F at 2.05 Å (of which 1 F is now 2.93 Å away), and lies 0.7 Å off the site, and one Zn atom has moved 1.1 Å away from the defect's site.", "At a charge of +2, DD-RSH-CAM leaves a force of 4.4 eV/Å, net of any in the perfect cell, on an atom of a localised state that misses being stable by 0.08 eV, so that state might gain up to some tenths of an eV by relaxing.", "No charge more positive than +3 was calculated, though it may reach one, so a level may be missing. Only the nearest neighbours are listed, so longer bonds may be left out.", "In the study in r²SCAN, the last hole at a charge of +3 is bound hardly more deeply, if at all, than one that traps itself in the perfect crystal, which gains 0.71 eV with its self-interaction avoided. So it may belong or pass to the host, and that charge may not be stable."]}, "run_times": {"this_property": ["Our DFT code, r²SCAN DFPT permittivity and Born charges with their ground state (12 atoms, 54 k-points, further k-points of its own for the field's response): 11 s on 16 vCPUs (AMD EPYC).", "Our DFT code, RPA@r²SCAN dielectric matrix at one q-point with its ground state (12 atoms, 4 k-points, 638 empty bands, 150 eV screening cutoff): 11 s on 16 vCPUs (AMD EPYC).", "Our DFT code, DD-RSH-CAM single point (12 atoms, 45 k-points): 43 s on 16 vCPUs (AMD EPYC).", "Our DFT code, DD-RSH-CAM's screened stand-in single point with band energies (12 atoms, 45 k-points, bands at 8 k-points): 1.7 min on 16 vCPUs (AMD EPYC).", "Our DFT code, r²SCAN single point (12 atoms, 54 k-points): 10 s on 4 vCPUs (AMD EPYC).", "Our DFT code, HSE06 single point with band energies (12 atoms, 45 k-points, bands at 8 k-points): 94 s on 16 vCPUs (AMD EPYC).", "Our DFT code, r²SCAN single point with band energies (12 atoms, 128 k-points, bands at 4 k-points): 14 s on 4 vCPUs (AMD EPYC).", "Our DFT code, r²SCAN DFPT Γ-point phonons, permittivity and Born charges with their ground state (12 atoms, 54 k-points, further k-points of its own for the field's response): 24 s on 16 vCPUs (AMD EPYC).", "pydefect, finite-size charge corrections, 51 runs: 2 to 5 s each on 4 vCPUs, summing to 2.2 min.", "Its runs, timed or not, include those on the perfect crystal, and the semilocal search for the defect's structures."]}}